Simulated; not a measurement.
{"formula": "CdZnSe2", "space_group": "Cm", "property": "second-order optical susceptibility", "method": {"name": "r²SCAN perturbation theory to third order, for the electrons at low frequency with the ions held, on the structure from r²SCAN+rVV10", "program": "The DFT code, with our own scripts for the figures over directions", "known_error": "In our tests on CdTe, ZnGeP₂, GaAs and ZnO, whose gaps in r²SCAN are under 1.5 eV, the largest entries were 1.2, 1.2, 1.35 and 3.2 times those measured with infrared light (ZnO's by Zu et al., arXiv:2304.14532), and a smaller entry was far rougher."}, "notes": ["The response has local fields but no excitons, and keeps r²SCAN's own gap, which is about 1.4 eV on its k-mesh, though a mesh can miss the band edges.", "d is half of χ⁽²⁾, in Voigt's notation with x along a, y along b and z normal to both. Symmetry, and Kleinman's at low frequency, gives the entries that aren't listed, and all change sign in the inverted crystal.", "A powder's d is Kurtz and Perry's root mean square over orientations, which ignores phase matching. The largest d is a size, without its sign.", "The remaining notes are on the crystal's structure and ground state.", "The gap in r²SCAN+rVV10 is typically 20 to 30% too narrow, by our tests."], "values": {"powder_d_pm_per_V": 22.9, "largest_d_with_pump_and_harmonic_polarised_alike_pm_per_V": 34.4, "light_polarised_for_that_d": "at θ = 29° from z and φ = 180° from x", "d_pm_per_V": {"d11": 28.9, "d32": -22.8, "d13": -17.8, "d33": 15.6, "d31": 12.0, "d12": -11.3}, "refractive_indices_for_light_polarised": {"at θ = 86° from z and φ = 0° from x": 2.544, "along b": 2.545, "at θ = 4° from z and φ = 180° from x": 2.562}, "miller_ratio_pm_per_V": 0.138}, "structure": {"cell": {"a": 13.726, "b": 4.123, "c": 7.23, "beta": 99.62}, "sites": [["Cd", "2a", 0, 0, 0], ["Cd", "2a", 0.2438, 0, 0.7335], ["Zn", "2a", 0.4926, 0, 0.484], ["Zn", "2a", 0.7485, 0, 0.2447], ["Se", "2a", 0.1949, 0, 0.0709], ["Se", "2a", 0.4381, 0, 0.7878], ["Se", "2a", 0.6731, 0, 0.5285], ["Se", "2a", 0.9295, 0, 0.3179]], "relaxed_in": "r²SCAN+rVV10", "starting_structure": "a calculated one from the Alexandria database"}, "ground_state": {"method": "r²SCAN+rVV10", "program": "dft", "energy_above_hull_meV_per_atom": 10, "magnetic_order": "none"}, "notes_on_the_results": {"notes": ["Miller's ratio is the powder's d over the cube of the mean linear susceptibility. The run bounds its own numerical error at 0.02 pm/V in an entry of d.", "The remaining notes are on the crystal's structure and ground state.", "Another structure of this formula, one built by analogy in space group I-42d, lies 5 meV per atom below the crystal."]}, "run_times": {"this_property": ["r²SCAN DFPT Raman tensors and χ⁽²⁾ with their ground state (8 atoms, 48 k-points, 600-point k-mesh for the density and further k-points of its own for the field's response): 17 min on 16 vCPUs (AMD EPYC)."]}}